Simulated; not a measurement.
{"property": "hyperfine couplings of a paramagnetic defect, as ESR and ENDOR would see them", "host": "polar orthorhombic HfO₂", "formula": "HfO2", "defect": "C on a site of O next to Sr on a site of Hf", "symbol": "C_O–Sr_Hf", "charge": 1, "spin_S": "1/2", "lies_on": "site 1 of O's 2 kinds (3 Hf at a mean 2.10 Å in the crystal)", "method": "Every coupling is calculated by DFT, and not measured, in the plane-wave PAW program VASP 6.6.1 (a patched build), with the tensors as in Szász, Hornos, Marsman and Gali (Phys. Rev. B 88, 075202). Each is under its method's name: the screened hybrid HSE06; DD-PBE0, an unscreened hybrid with a share of 1/ε∞ = 0.212 of exact exchange (with ε∞ from r²SCAN in our DFT code); the meta-GGA r²SCAN; or the GGA PBEsol. With less exact exchange a trapped carrier tends to spread further. The cell has 144 sites, on r²SCAN's lattice from our DFT code, with the Γ point alone, a cutoff of 400 eV and the PAW files C, Hf_sv, O and Sr_sv_GW. The starting structure and the spin came from an earlier search over sites, shapes and spins, in r²SCAN and HSE06 in our DFT code. HSE06 relaxed it at that spin, aiming at forces under 0.05 eV/Å. Each method was then made self-consistent at that one structure and spin, from HSE06's orbitals. The contact term includes VASP's perturbative term for the core's polarisation at C and O, which VASP finds with a GGA's potential in every method. It leaves out the frozen core's polarisation at Hf and Sr. No quadrupole coupling is given for Hf, as the field gradient there depends too much on the PAW file or on spin–orbit coupling. The calculation is scalar-relativistic, with no spin–orbit coupling, and so has no g shift and no orbital term. It has no vibrations either. Nuclear spins, moments and abundances are from EasySpin's table, after Stone (IAEA INDC(NDS)-0658 and 0650).", "lab_check": "For nuclei other than transition-metal guests' own, the method passed its check against 73 measured couplings of 45 centres: HSE06's median error in a coupling's size was 7%, with 65 within 30%. DD-PBE0's was 7%, r²SCAN's 10% and PBEsol's 19%. HSE06's median error in 16 measured quadrupole couplings' sizes was 8%, and 58 of 71 centres had the point group of their source's model. Signs weren't checked, and many of the measured values were read from abstracts or from others' tables. Another 8 measured centres have no finished calculation.", "known_error": "In tests in HSE06 on a few centres, the largest coupling of the atom with the most spin changed by up to 7% in a cell twice as large (5 centres, in SiC, AlN, Si₃N₄ and HfO₂), by up to 3% with a higher cutoff and finer grids (9 centres), and by under 1% when relaxed further (10). In the first two of those tests, weaker couplings changed by up to 11% and 6%. All of those were at the Γ point. For five more centres in smaller cells of InGaZnO₄, In₂O₃ and ZnO, three of them at a mean-value point, the higher cutoff and finer grids changed none by over 4%. In narrower gaps the spin reaches further, and the errors are larger: for Se⁺ in Si, in PBEsol, 512 sites on a mesh changed the nearest Si's coupling by about 20%, and a weaker one by over a factor of two. Each PAW file was tested on a few small radicals or free ions, against all-electron X2C in PySCF in the same functional, with the coupling's operator by our own code. Each isotope below has VASP's error in a for the worst test with s-like spin, and for the worst with pure p or d spin, whose a comes from polarisation alone, where there was such a test. Those errors are percentages of the all-electron HSE06 value, and a positive one lies on the side away from zero. With p or d spin, much of r²SCAN's and PBEsol's difference from HSE06 in a is this error in the core's treatment, so b and the atoms' spins compare the functionals more fairly. The field gradients weren't tested in that way. Quadrupole couplings of B, Zn, Ga, Ge and In may be somewhat off. Searching 61 defects again, with three times the random moves, found a lower state at 7 of their 183 stable charges (4%).", "definitions": "Couplings are for H = S·A·I, with the state's whole spin S, and include the sign of the isotope's magnetic moment. The isotropic part a is the contact term. The axial part b is half of the dipolar principal value of largest size, so an axial tensor has a + 2b along its axis and a − b across it. At g = 2, 28.0 MHz splits a line by 1 mT. Vzz is the electric field gradient's principal value of largest size, and η is |Vxx − Vyy|/|Vzz|. In the methods other than HSE06, b and Vzz are from the principal values whose axes lie nearest to HSE06's. An atom's spin is the net spin, in electrons, of all the space that is nearer to it than to any other atom, so a vacancy's is shared among its neighbours. The parts by angular momentum are those within its PAW sphere, which misses much of a diffuse orbital and can take in some of a neighbour's. Places are in Å from the defect's middle. They and the axes are in the Cartesian frame of the primitive cell below. A small v is a vacancy.", "notes": ["In the search for starts this host's cell held electrons even around isovalent Zr, so a weakly held electron may be partly the host's own."], "structure_in_HSE06": {"in_words": "One C lies between the sites, with 2 O at 1.38 to 1.41 Å, 2 Hf at 2.19 to 2.57 Å and 1 Sr at 2.49 Å. One Sr lies on a 7-fold site of Hf, with 7 O at 2.26 to 2.82 Å and 1 C at 2.49 Å. A 3-fold site of O is empty, 1.59 Å from the C and 1.88 Å from the Sr. Those two atoms are 2.49 Å apart.", "atoms_as_element_x_y_z_spin": ["C -0.77 -0.88 -0.43 0.62", "Sr 0.06 1.24 0.59 0.01", "O -1.84 -0.03 -0.34 0.10", "O -1.23 -2.20 -0.62 0.09", "Hf 0.26 -1.34 -2.30 0.06", "O 1.41 2.48 1.92 0.00", "Hf 2.59 -1.44 0.60 0.00", "O 1.41 -2.48 -0.78 0.00", "O 1.56 2.48 -0.83 0.00", "O -0.80 0.27 2.63 0.01", "O -1.41 2.75 1.88 0.00", "O -1.32 2.73 -0.82 0.00", "O 3.16 0.32 -0.20 0.00", "Hf -3.01 -1.47 0.70 0.00", "O 1.81 -0.28 2.19 0.01", "O -0.69 0.38 -2.76 0.01", "O -1.46 -2.38 1.84 0.02", "O 1.94 -0.32 -2.74 0.00"]}, "spin_on_all_atoms_by_element": {"HSE06": {"C": 0.62, "Hf": 0.09, "O": 0.28, "Sr": 0.01}, "DD-PBE0": {"C": 0.61, "Hf": 0.09, "O": 0.28, "Sr": 0.01}, "r²SCAN": {"C": 0.62, "Hf": 0.1, "O": 0.28, "Sr": 0.01}, "PBEsol": {"C": 0.56, "Hf": 0.11, "O": 0.31, "Sr": 0.02}}, "isotopes": {"¹³C": {"I": "1/2", "γ/2π_MHz/T": 10.708, "natural_abundance_percent": 1.07, "tests_on_radicals": {"with s-like spin": {"all_electron_a_in_HSE06_MHz": 288, "VASP's_error_percent": {"HSE06": 1, "r²SCAN": 9, "PBEsol": 5}}, "with pure p spin": {"all_electron_a_in_HSE06_MHz": 83.2, "VASP's_error_percent": {"HSE06": 5, "r²SCAN": 40, "PBEsol": 19}}, "VASP's_error_in_b_in_HSE06_percent": 3}}, "⁸⁷Sr": {"I": "9/2", "γ/2π_MHz/T": -1.851, "Q_barn": 0.305, "natural_abundance_percent": 7.0, "tests_on_radicals": {"with s-like spin": {"all_electron_a_in_HSE06_MHz": -405, "VASP's_error_percent": {"HSE06": -2, "r²SCAN": 24, "PBEsol": -1}}, "VASP's_error_in_b_in_HSE06_percent": 8}}, "¹⁷⁷Hf": {"I": "7/2", "γ/2π_MHz/T": 1.728, "Q_barn": 3.37, "natural_abundance_percent": 18.6, "tests_on_radicals": {"with pure d spin": "none", "with s-like spin": {"all_electron_a_in_HSE06_MHz": 511, "VASP's_error_percent": {"HSE06": 10, "r²SCAN": 10, "PBEsol": 12}}, "VASP's_error_in_b_in_HSE06_percent": -7}}, "¹⁷O": {"I": "5/2", "γ/2π_MHz/T": -5.774, "Q_barn": -0.0256, "natural_abundance_percent": 0.038, "tests_on_radicals": {"with s-like spin": {"all_electron_a_in_HSE06_MHz": -275, "VASP's_error_percent": {"HSE06": 3, "r²SCAN": 15, "PBEsol": 6}}, "with pure p spin": {"all_electron_a_in_HSE06_MHz": -58.8, "VASP's_error_percent": {"HSE06": 5, "r²SCAN": 69, "PBEsol": 19}}, "VASP's_error_in_b_in_HSE06_percent": 2}}}, "about_the_shells": "No symmetry was imposed on the runs. The approximate point group has those of the crystal's operations that keep the nearby atoms within 0.07 Å (0.2 Å in a flexible network, if its bonds match), and the main spins and their couplings within 15%, in HSE06 or on a mesh if one was run. Spins and tensors are averaged over it, since the supercell and its k-point often have less symmetry than the defect. Where they split like nuclei by more than that, the group found is too low. A shell is the nuclei of one element that lie about as far from the defect's middle and whose principal values match within about 5% of the largest, by symmetry or by chance. Its values are their mean, and its place, neighbours and axis are those of one of them. Only the defect's own atoms, those with the most spin and the most strongly coupled are given, and none that lies nearly as close to the defect's image in the next cell. The values are for one frozen structure, whose spin can be gathered on fewer atoms than ESR finds. A real centre that hops or tunnels between like distortions shows their average, and one on another of the host's sites may differ.", "approximate_point_group": "C1", "shells": [{"nucleus": "¹³C", "count": 1, "role": "the defect's own and the one with the most spin in HSE06", "place_Å": "-0.77 -0.88 -0.43", "neighbours": "2 O at 1.38 to 1.41 Å, 2 Hf at 2.19 to 2.57 Å and 1 Sr at 2.49 Å", "spin_on_each_atom": {"HSE06": 0.62, "DD-PBE0": 0.614, "r²SCAN": 0.616, "PBEsol": 0.56}, "spin_in_its_sphere_in_HSE06": {"s": 0.027, "p": 0.337}, "isotropic_a_MHz": {"HSE06": 116, "DD-PBE0": 111, "r²SCAN": 170, "PBEsol": 81.4}, "core's_part_of_a_in_HSE06_MHz": -74.7, "axial_b_MHz": {"HSE06": 67.3, "DD-PBE0": 66.7, "r²SCAN": 69.9, "PBEsol": 59.5}, "principal_values_in_HSE06_MHz": [250, 49.6, 46.9], "axis_of_b_in_HSE06": "0.10 -0.08 0.99"}, {"nucleus": "⁸⁷Sr", "count": 1, "role": "the defect's own", "place_Å": "0.06 1.24 0.59", "from_the_nearest_atom_with_the_most_spin_Å": 2.49, "neighbours": "7 O at 2.26 to 2.82 Å and 1 C at 2.49 Å", "spin_on_each_atom": {"HSE06": 0.013, "DD-PBE0": 0.013, "r²SCAN": 0.012, "PBEsol": 0.016}, "spin_in_its_sphere_in_HSE06": {"s": -0.001, "p": 0.002, "d": 0.01, "f": 0.002}, "isotropic_a_MHz": {"HSE06": 0.95, "DD-PBE0": 0.96, "r²SCAN": -0.06, "PBEsol": 0.63}, "axial_b_MHz": {"HSE06": -1.31, "DD-PBE0": -1.3, "r²SCAN": -1.32, "PBEsol": -1.21}, "principal_values_in_HSE06_MHz": [2.48, 2.03, -1.67], "axis_of_b_in_HSE06": "-0.07 0.99 -0.10", "quadrupole_coupling_eQVzz/h_MHz": {"HSE06": 69.4, "DD-PBE0": 69.3, "r²SCAN": 72.0, "PBEsol": 65.7}, "η_in_HSE06": 0.71}, {"nucleus": "¹⁷⁷Hf", "count": 1, "place_Å": "0.26 -1.34 -2.30", "from_the_nearest_atom_with_the_most_spin_Å": 2.19, "neighbours": "6 O at 2.01 to 2.41 Å and 1 C at 2.19 Å", "spin_on_each_atom": {"HSE06": 0.058, "DD-PBE0": 0.058, "r²SCAN": 0.057, "PBEsol": 0.06}, "spin_in_its_sphere_in_HSE06": {"s": 0.003, "p": 0.005, "d": 0.053}, "isotropic_a_MHz": {"HSE06": 95.1, "DD-PBE0": 94.9, "r²SCAN": 90.3, "PBEsol": 88.2}, "axial_b_MHz": {"HSE06": 9.58, "DD-PBE0": 9.6, "r²SCAN": 9.3, "PBEsol": 9.32}, "principal_values_in_HSE06_MHz": [114, 87.3, 83.7], "axis_of_b_in_HSE06": "-0.53 0.54 0.66"}, {"nucleus": "¹⁷O", "count": 1, "place_Å": "-1.84 -0.03 -0.34", "from_the_nearest_atom_with_the_most_spin_Å": 1.38, "neighbours": "1 C at 1.38 Å, 2 Hf at 2.12 to 2.33 Å and 1 Sr at 2.47 Å", "spin_on_each_atom": {"HSE06": 0.104, "DD-PBE0": 0.105, "r²SCAN": 0.101, "PBEsol": 0.108}, "spin_in_its_sphere_in_HSE06": {"s": 0.002, "p": 0.072}, "isotropic_a_MHz": {"HSE06": -14.6, "DD-PBE0": -13.6, "r²SCAN": -24.1, "PBEsol": -7.21}, "core's_part_of_a_in_HSE06_MHz": 13.4, "axial_b_MHz": {"HSE06": -18.2, "DD-PBE0": -18.2, "r²SCAN": -17.3, "PBEsol": -17.6}, "principal_values_in_HSE06_MHz": [-51.0, 4.57, 2.7], "axis_of_b_in_HSE06": "0.20 -0.12 0.97", "quadrupole_coupling_eQVzz/h_MHz": {"HSE06": -7.36, "DD-PBE0": -7.33, "r²SCAN": -7.35, "PBEsol": -6.8}, "η_in_HSE06": 0.51}, {"nucleus": "¹⁷O", "count": 1, "place_Å": "-1.23 -2.20 -0.62", "from_the_nearest_atom_with_the_most_spin_Å": 1.41, "neighbours": "1 C at 1.41 Å and 4 Hf at 2.24 to 2.42 Å", "spin_on_each_atom": {"HSE06": 0.094, "DD-PBE0": 0.095, "r²SCAN": 0.093, "PBEsol": 0.099}, "spin_in_its_sphere_in_HSE06": {"s": 0.002, "p": 0.063}, "isotropic_a_MHz": {"HSE06": -12.4, "DD-PBE0": -11.5, "r²SCAN": -21.8, "PBEsol": -5.25}, "core's_part_of_a_in_HSE06_MHz": 12.0, "axial_b_MHz": {"HSE06": -16.0, "DD-PBE0": -16.0, "r²SCAN": -15.3, "PBEsol": -15.9}, "principal_values_in_HSE06_MHz": [-44.4, 4.65, 2.65], "axis_of_b_in_HSE06": "0.01 -0.11 0.99", "quadrupole_coupling_eQVzz/h_MHz": {"HSE06": -6.86, "DD-PBE0": -6.83, "r²SCAN": -6.84, "PBEsol": -6.36}, "η_in_HSE06": 0.26}, {"nucleus": "¹⁷⁷Hf", "count": 1, "place_Å": "-2.44 1.40 -2.08", "from_the_nearest_atom_with_the_most_spin_Å": 3.27, "neighbours": "7 O at 2.07 to 2.33 Å", "spin_on_each_atom": {"HSE06": 0.011, "DD-PBE0": 0.011, "r²SCAN": 0.011, "PBEsol": 0.013}, "spin_in_its_sphere_in_HSE06": {"s": 0.001, "p": 0.001, "d": 0.007}, "isotropic_a_MHz": {"HSE06": 33.9, "DD-PBE0": 34.5, "r²SCAN": 34.8, "PBEsol": 39.0}, "axial_b_MHz": {"HSE06": 1.78, "DD-PBE0": 1.81, "r²SCAN": 1.68, "PBEsol": 1.98}, "principal_values_in_HSE06_MHz": [37.5, 32.3, 32.0], "axis_of_b_in_HSE06": "0.39 -0.63 0.67"}, {"nucleus": "¹⁷O", "count": 1, "place_Å": "1.31 -2.80 -3.33", "from_the_nearest_atom_with_the_most_spin_Å": 4.05, "neighbours": "4 Hf at 2.07 to 2.25 Å", "spin_on_each_atom": {"HSE06": 0.011, "DD-PBE0": 0.011, "r²SCAN": 0.013, "PBEsol": 0.014}, "spin_in_its_sphere_in_HSE06": {"s": 0.001, "p": 0.009}, "isotropic_a_MHz": {"HSE06": -5.25, "DD-PBE0": -5.19, "r²SCAN": -6.01, "PBEsol": -4.89}, "core's_part_of_a_in_HSE06_MHz": 1.43, "axial_b_MHz": {"HSE06": -1.92, "DD-PBE0": -1.94, "r²SCAN": -2.1, "PBEsol": -2.12}, "principal_values_in_HSE06_MHz": [-9.1, -3.42, -3.25], "axis_of_b_in_HSE06": "-0.39 0.91 0.15", "quadrupole_coupling_eQVzz/h_MHz": {"HSE06": 1.56, "DD-PBE0": 1.56, "r²SCAN": 1.53, "PBEsol": 1.49}, "η_in_HSE06": 0.82}, {"nucleus": "¹⁷⁷Hf", "count": 1, "place_Å": "-2.48 -3.73 -2.02", "from_the_nearest_atom_with_the_most_spin_Å": 3.68, "neighbours": "7 O at 1.98 to 2.42 Å", "spin_on_each_atom": {"HSE06": 0.004, "DD-PBE0": 0.004, "r²SCAN": 0.004, "PBEsol": 0.005}, "spin_in_its_sphere_in_HSE06": {"d": 0.003}, "isotropic_a_MHz": {"HSE06": 4.73, "DD-PBE0": 4.77, "r²SCAN": 4.84, "PBEsol": 5.31}, "axial_b_MHz": {"HSE06": 0.85, "DD-PBE0": 0.87, "r²SCAN": 0.87, "PBEsol": 0.97}, "principal_values_in_HSE06_MHz": [6.43, 3.92, 3.84], "axis_of_b_in_HSE06": "0.51 0.62 0.60"}], "agreement_between_methods": {"about": "Each is against HSE06. The overlap is 1 − Σ|s − s′|/Σ(|s| + |s′|) over all atoms, and is 1 where their spins are the same. The counts and the mean are over the shells above that have a principal value of 5 MHz or more in HSE06, and the mean is of the changes' sizes, in the principal value whose axis lies nearest to that of HSE06's largest. DD-PBE0 has nearly HSE06's share of exact exchange in this host, so their agreement is little test.", "DD-PBE0": {"overlap_of_the_atoms'_spins": 0.99, "shells_with_the_same_sign_of_a": "7 of 7", "same_strongest_shell": true, "mean_change_in_the_largest_principal_value_percent": 1}, "r²SCAN": {"overlap_of_the_atoms'_spins": 0.99, "shells_with_the_same_sign_of_a": "7 of 7", "same_strongest_shell": true, "mean_change_in_the_largest_principal_value_percent": 11}, "PBEsol": {"overlap_of_the_atoms'_spins": 0.94, "shells_with_the_same_sign_of_a": "7 of 7", "same_strongest_shell": true, "mean_change_in_the_largest_principal_value_percent": 13}}, "host_crystal": {"space_group": "Pca2_1", "primitive_cell_Å": ["0.0000 5.0301 0.0000", "0.0000 0.0000 5.0588", "5.2461 0.0000 0.0000"], "supercell_matrix": [[-2, 1, -1], [1, -2, -1], [-1, -2, 1]], "nearest_image_Å": 12.4}, "run_times": ["a rough start in PBEsol or PBEsol+U, an HSE06 relaxation, and the couplings in HSE06 and then in the three other methods, in VASP (144 atoms): 5,730 s on 16 vCPUs (Intel Xeon)."]}